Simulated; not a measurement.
{"formula": "Ra2SrSc2O6", "space_group": "I4/mmm", "property": "relaxed structure and formation energy", "method": {"name": "r²SCAN", "program": "dft", "known_error": "On oxides and halides in our tests, it missed measured formation enthalpies by 0.07 eV per atom and volumes by 1% on average."}, "notes": ["A learned potential took the relaxation's first steps, and DFT finished it. No distortion of lower symmetry was looked for, except any that an order of spins or orbitals brings, so the crystal may be unstable against one.", "The values with spin–orbit coupling rest on a further run, with no atom moved. All the others leave it out.", "The hull is built from a list of measured and predicted phases of these elements, in the same method. Most of those were relaxed by a learned potential and then loosely by DFT, which in a few left the potential's cell as it was.", "In our tests the cohesive energies of 22 transition metals missed by 0.4 eV per atom on average, and a compound carries its elements' errors in proportion.", "A label such as O1 counts that element's sites, in the structure's order.", "The formation energy is relative to bcc Ra, fcc Sr (ferromagnetic in r²SCAN, unlike the real metal; the moments lower that metal by about 8 meV per Sr atom), hcp Sc (ferromagnetic in r²SCAN, unlike the real metal; the moments lower that metal by about 40 meV per Sc atom) and O₂ molecules.", "Our list of phases has no other structure of this formula, so none was compared.", "Nearly all the compounds of Ra from which the hull is built are copies of like elements' compounds, so a missing competing phase is likelier than usual.", "Radium has no stable isotope, so this crystal is radioactive.", "The gap in r²SCAN is typically 20 to 30% too narrow, by our tests."], "structure": {"cell": {"a": 4.144, "c": 21.255}, "sites": [["Ra", "4e", 0, 0, 0.1793], ["Sr", "2a", 0, 0, 0], ["Sc", "4e", 0, 0, 0.4057], ["O", "4e", 0, 0, 0.3125], ["O", "8g", 0, 0.5, 0.0771]], "relaxed_in": "r²SCAN", "before_relaxation": {"source": "a guess, made by putting other elements into another crystal's structure, with its cell estimated from like compounds, by learned potentials and a fit to DFT's volumes", "space_group": "I4/mmm", "cell": {"a": 4.151, "c": 21.131}, "sites": [["Ra", "4e", 0, 0, 0.1805], ["Sr", "2a", 0, 0, 0], ["Sc", "4e", 0, 0, 0.4065], ["O", "4e", 0, 0, 0.3122], ["O", "8g", 0, 0.5, 0.0774]]}}, "values": {"formation_energy_eV_per_atom": -3.283, "energy_above_hull_meV_per_atom": 0, "cohesive_energy_eV_per_atom": 5.99, "band_gap_eV": 3.03, "gap_is_direct": true, "least_direct_gap_eV": 3.03, "density_g_per_cm3": 6.6, "volume_Å3_per_atom": 16.59, "magnetic_order": "none", "formation_energy_with_spin_orbit_eV_per_atom": -3.283, "band_gap_with_spin_orbit_eV": 3.03, "least_direct_gap_with_spin_orbit_eV": 3.03, "dimensions_of_bonding": 3, "is_polar": false, "nearest_neighbours_Å": {"Sc–O": 1.98, "Sr–O": 2.64, "Ra–O": 2.83}, "neighbours": {"Ra": "9 O (1 at 2.83, 4 at 2.94 and 4 at 3.00 Å)", "Sr": "8 O at 2.64 Å [SrO₈ cube]", "Sc": "5 O (1 at 1.98 and 4 at 2.10 Å) [ScO₅ square pyramid]", "O1": "1 Sc at 1.98 Å and 5 Ra (1 at 2.83 and 4 at 2.94 Å)", "O2": "2 Sc at 2.10 Å (160° apart), 2 Sr at 2.64 Å and 2 Ra at 3.00 Å"}, "shortest_distances_of_other_pairs_Å": {"Ra–Sc": 3.44, "Sr–Sc": 3.55, "Ra–Sr": 3.81}, "lowest_mixture_of_other_formulas": [{"formula": "Ra3Sc4O9", "space_group": "R-3m", "share_of_atoms": 0.485, "formation_energy_eV_per_atom": -3.443, "structure_is_by_analogy": true}, {"formula": "Ra3Sc2O6", "space_group": "I4/mmm", "share_of_atoms": 0.333, "formation_energy_eV_per_atom": -3.2, "structure_is_by_analogy": true}, {"formula": "SrO", "space_group": "Fm-3m", "share_of_atoms": 0.182, "formation_energy_eV_per_atom": -2.976, "structure_is_from": "the Materials Project"}], "energy_above_that_mixture_meV_per_atom": -5}, "notes_on_the_results": {"notes": ["Through its 9 O, Ra shares faces with 4 Ra, 1 Sr and 4 Sc, edges with 4 Ra, and corners with 4 Ra, 4 Sr and 1 Sc. Through its 8 O, Sr shares faces with 2 Ra, edges with 4 Sr and 8 Sc, and corners with 8 Ra. Through its 5 O, Sc shares faces with 4 Ra, edges with 4 Sr, and corners with 1 Ra and 4 Sc (Sc–O–Sc 160°).", "The relaxed crystal is itself among the listed phases, one built by analogy with a form of Ba₂SrSc₂O₆.", "No moments survive from a start with parallel spins.", "The band gap is direct, at the zone-boundary point k = (0.5, 0.5, 0). The valence bands are as high at the zone-boundary point k = (0.5, 0.5, 0.5), to within 0.01 eV. Here k is in the reciprocal axes of the conventional cell."]}, "run_times": {"relaxation_and_ground_state": ["The learned potential PET-MAD, first guess at the structure, which DFT may not use (11 atoms): 17 s on 4 vCPUs (AMD EPYC).", "r²SCAN single point, 3 runs (11 atoms): from 8 s (49 k-points) to 30 s (64 k-points, spin-polarised) on 4 vCPUs (Intel Xeon), summing to 54 s.", "r²SCAN relaxation (11 atoms, 64 k-points, 8 steps): 58 s on 4 vCPUs (Intel Xeon).", "r²SCAN single point with band energies, 2 runs (11 atoms, 64 k-points): 12 s (bands at 9 k-points) and 20 s (bands at 52 k-points) on 4 vCPUs (Intel Xeon).", "r²SCAN+SOC single point with band energies (11 atoms, 49 k-points, bands at 9 k-points): 69 s on 4 vCPUs (Intel Xeon).", "Together these used 15 vCPU-minutes."]}}